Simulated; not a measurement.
{"formula": "Sc2MoGe2", "space_group": "P4/mbm", "property": "electric field gradients and quadrupole couplings", "method": {"name": "r²SCAN", "program": "dft", "known_error": "In our tests on 74 crystals, none a known magnet or with a U, 83 quadrupole couplings lay typically 10% from the measured ones, but small ones can be far off, and in four salts with nearly degenerate d orbitals Fe's Mössbauer splittings were mostly 1.6 to 3 times too large."}, "notes": ["The gradients are for atoms at rest. Vzz is the tensor's principal value of largest size. A coupling is the size of eQVzz/h, for the isotope's tabulated quadrupole moment Q (Stone, IAEA, INDC(NDS)-0833, 2021).", "The gradients are those of the magnetic state, whose order, uneven filling of the orbitals or slight distortion can give a site a gradient or an asymmetry that the structure's symmetry forbids. Where it makes a site's atoms differ, the largest is given. An NQR line leaves out the hyperfine field of that order, which would split it."], "caution": "Some of these results are doubtful; see the notes after them.", "values": {"sites": {"Sc": {"Vzz_1e21_V_per_m2": -1.16, "asymmetry": 0.11, "Vzz_axis": "at right angles to c", "isotope": "45Sc", "quadrupole_coupling_size_MHz": 6.17, "highest_NQR_line_MHz": 1.32}, "Mo": {"Vzz_1e21_V_per_m2": 10.3, "asymmetry": 0.0, "isotope": "95Mo", "quadrupole_coupling_size_MHz": 5.47, "highest_NQR_line_MHz": 1.64}, "Ge": {"Vzz_1e21_V_per_m2": 7.51, "asymmetry": 0.59, "isotope": "73Ge", "quadrupole_coupling_size_MHz": 35.6, "highest_NQR_line_MHz": 5.76}}}, "structure": {"cell": {"a": 6.826, "c": 3.863}, "sites": [["Sc", "4g", 0.1739, 0.6739, 0], ["Mo", "2b", 0, 0, 0.5], ["Ge", "4h", 0.3674, 0.8674, 0.5]], "relaxed_in": "r²SCAN", "starting_structure": "a calculated one from the Alexandria database"}, "ground_state": {"method": "r²SCAN", "program": "dft", "energy_above_hull_meV_per_atom": 61, "magnetic_order": "antiferromagnetic"}, "notes_on_the_results": {"notes": ["Among the atoms of Sc, Vzz lies along 2 different directions.", "At Mo and Ge, a coarser mesh of k-points may change the gradient by up to a quarter, or by 0.04 × 10²¹ V/m² where it is small.", "The remaining notes are on the crystal's structure and ground state.", "Only some starts reach its moments, and DFT often gives such a metal moments that the real one lacks, so this one's may not be real."]}, "run_times": {"this_property": ["r²SCAN single point with electric field gradients, 2 runs (20 atoms, spin-polarised): 24 s (250 k-points) and 73 s (588 k-points) on 16 vCPUs (AMD EPYC)."]}}